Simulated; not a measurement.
{"formula": "CrMnFe6", "space_group": "R-3m", "property": "electric field gradients and quadrupole couplings", "method": {"name": "r²SCAN", "program": "dft", "known_error": "In our tests on 74 crystals, none a known magnet or with a U, 83 quadrupole couplings lay typically 10% from the measured ones, but small ones can be far off, and in four salts with nearly degenerate d orbitals Fe's Mössbauer splittings were mostly 1.6 to 3 times too large."}, "notes": ["The gradients are for atoms at rest. Vzz is the tensor's principal value of largest size. A coupling is the size of eQVzz/h, for the isotope's tabulated quadrupole moment Q (Stone, IAEA, INDC(NDS)-0833, 2021). A site's number counts its element's sites in the structure's order.", "At Cr, Fe1, Fe2 and Fe3, a coarser mesh of k-points may change the gradient by up to a quarter, or by 0.04 × 10²¹ V/m² where it is small.", "The gradients are those of the magnetic state, whose order, uneven filling of the orbitals or slight distortion can give a site a gradient or an asymmetry that the structure's symmetry forbids. Where it makes a site's atoms differ, the largest is given. An NQR line leaves out the hyperfine field of that order, which would split it.", "The remaining notes are on the crystal's structure and ground state.", "r²SCAN puts the magnetic metals Cr, Fe and Co too low in energy beside many of their compounds, so one that has been made can seem unstable, most of all where that element is among its competing phases.", "r²SCAN can give a metal moments that are too large, or that the real one lacks, and can choose the wrong order."], "structure": {"cell": {"a": 4.099, "c": 19.961}, "sites": [["Cr", "3a", 0, 0, 0], ["Mn", "3b", 0, 0, 0.5], ["Fe", "6c", 0, 0, 0.1239], ["Fe", "6c", 0, 0, 0.2485], ["Fe", "6c", 0, 0, 0.3746]], "relaxed_in": "r²SCAN", "starting_structure": "a calculated one from the Alexandria database"}, "values": {"sites": {"Cr": {"Vzz_1e21_V_per_m2": -0.19, "asymmetry": 0.0, "isotope": "53Cr", "quadrupole_coupling_size_MHz": 0.704, "highest_NQR_line_MHz": 0.352}, "Mn": {"Vzz_1e21_V_per_m2": -1.62, "asymmetry": 0.0, "Vzz_axis": "along c (towards a neighbouring Fe)", "isotope": "55Mn", "quadrupole_coupling_size_MHz": 12.9, "highest_NQR_line_MHz": 3.88}, "Fe1": {"Vzz_1e21_V_per_m2": 1.63, "asymmetry": 0.0}, "Fe2": {"Vzz_1e21_V_per_m2": -0.34, "asymmetry": 0.0}, "Fe3": {"Vzz_1e21_V_per_m2": -3.03, "asymmetry": 0.0}}}, "ground_state": {"method": "r²SCAN", "program": "dft", "energy_above_hull_meV_per_atom": 97, "magnetic_order": "ferrimagnetic"}, "notes_on_the_results": {"notes": ["By Löwdin's projections, Mn's d orbitals hold 5.82 electrons, and dxy + dx²−y² − (dxz + dyz)/2 − dz² is −0.05, with z along the axis of Vzz. These counts move charge from anions to cations, so they compare only between sites with like neighbours, and to about 0.03 electron. A positive imbalance makes Vzz more positive, but uneven p orbitals, which aren't counted, often outweigh it."]}, "run_times": {"this_property": ["r²SCAN single point with electric field gradients, 2 runs (8 atoms, spin-polarised): 49 s (2,048 k-points) and 80 s (4,000 k-points) on 16 vCPUs (AMD EPYC).", "r²SCAN single point (8 atoms, 864 k-points, spin-polarised): 90 s on 4 vCPUs (AMD EPYC).", "Together these used 40 vCPU-minutes."]}}